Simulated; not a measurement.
{"formula": "SrLaC4", "space_group": "C2/m", "property": "optical response and colour of a metal", "method": {"name": "r²SCAN", "program": "dft", "known_error": "In our tests on 21 metals, its reflectance near 633 nm missed the measured one by 4 percentage points in the median, but by 19 to 28 in copper, TiN and AuAl₂, and in an earlier test by 38 in VN."}, "notes": ["The spectrum is that of independent particles, without local fields or spin–orbit coupling. The free electrons' damping isn't calculated, but taken as 0.1 eV. The transitions between bands are smeared by 0.1 eV, and their lifetimes, which would smooth peaks and dips, are left out.", "A reflectance is a flat surface's at normal incidence, and the colour is that of its mirror reflection in daylight. They and ε are means over polarisations. The film is free-standing and has that mean ε, and the sunlight is AM1.5G. The sphere is far smaller than the wavelength, and a value for a range is a mean over photon energy. The dip is the lowest clear local minimum from 390 to 750 nm, and its place is only rough.", "r²SCAN misplaces the f levels of La, so the transitions from or to them are unreliable.", "The lowest plasmon is taken as the first energy at which ε₁ rises through zero with an ε₂ under 2, or under 5 if that zero is sharp. The strongest peak of energy loss can lie far higher."], "structure": {"cell": {"a": 7.728, "b": 4.004, "c": 7.845, "beta": 117.9}, "sites": [["Sr", "2a", 0, 0, 0], ["La", "2d", 0, 0.5, 0.5], ["C", "4i", 0.197, 0, 0.7879], ["C", "4i", 0.2921, 0, 0.6924]], "relaxed_in": "r²SCAN", "starting_structure": "a calculated one from the Alexandria database"}, "values": {"unscreened_plasma_energy_of_free_electrons_eV": 3.64, "least_unscreened_plasma_energy_over_polarisations_eV": 2.65, "polarisation_of_plasmon_and_onset": "in the direction in which the crystal conducts best", "lowest_plasmon_eV": 2.14, "interband_onset_eV": null, "width_of_clear_window_above_plasmon_eV": 0.4, "reflectance_percent": {"450 nm": 8, "550 nm": 3, "633 nm": 34, "650 nm": 44}, "permittivity_at_633_nm": {"ε1": -0.53, "ε2": 0.61}, "dip_in_reflectance": {"wavelength_nm": 530, "reflectance_percent": 2}, "interband_ε2": {"0.5 eV": 2.9, "0.75 eV": 19, "1 eV": 6.2, "1.25 eV": 2.4, "1.5 eV": 1.2, "2 eV": 0.4, "3 eV": 1.2, "5 eV": 2.5}, "plasmonic_quality_−ε1/ε2_at_633_nm": 0.87, "colour_CIELAB": {"L*": 37, "a*": 46, "b*": 8, "C*": 47}, "sunlight_absorbed_by_an_opaque_piece_percent": 51, "daylight_through_a_10_nm_film_percent": 95, "width_of_hyperbolic_range_eV": 0.11, "absorption_of_a_small_sphere_in_water_um2_per_um3": {"400 to 700 nm": 12, "700 to 1350 nm": 39}, "mean_interband_ε2_from_800_to_2500_nm": 6.3}, "ground_state": {"method": "r²SCAN", "program": "dft", "energy_above_hull_meV_per_atom": 25, "magnetic_order": "none"}, "notes_on_the_results": {"notes": ["The free electrons' plasma energy is 3.64 eV (4.4 at 7° from a, 3.7 along b and 2.6 nearly perpendicular to the ab plane). The plasmon is given for light polarised in the direction in which the crystal conducts best. With the transitions between bands, the lowest plasmon lies at 2.14 eV, where that polarisation's ε₁ rises through zero and ε₂, with the free electrons' part, is 0.41.", "Up to 8 eV, the mean ε₂ of the transitions between bands has local peaks of 20 at 0.8 eV and 3.3 at 6.2 eV. For light polarised in the direction in which the crystal conducts best, the ε₂ of the transitions between bands is already over 1 at 0.3 eV, the lowest energy that is looked at, so no onset is given. But it falls under 1 higher up. Counting only energies below 5 eV, it stays there longest from 1.22 eV, and that stretch ends at 2.54 eV. It stays under 1 from the plasmon up to 2.54 eV, which is a clear window of 0.40 eV.", "At 633 nm, by axis, ε is −1.6 + 0.83i at 22° from c, −0.03 + 0.56i at 50° from a and 0.08 + 0.44i along b. Depending on the polarisation, the reflectance runs from 17 to 63%, a contrast of 46 points.", "Between 0.5 and 5 eV, a small sphere of it in water absorbs with its most prominent peak at 1.50 eV, where its cross-section for each volume is 93 μm² per μm³ and ε is −3.2 + 1.0i for the polarisation that absorbs most. The sphere's plasmon needs ε₁ near −3.5 and a small ε₂.", "From 0.56 eV to 0.67 eV the crystal is hyperbolic: ε₁ is negative for one polarisation and positive for another, and in both larger in size than ε₂. The loss matters least at 0.60 eV, where ε is −55 + 12i along a and 14 + 7.7i perpendicular to the ab plane. Its lower end is set by the positive ε₁, and just beyond it ε is 4.2 + 5.4i perpendicular to the ab plane. Its upper end is set by the positive ε₁, and just beyond it ε is 26 + 27i nearly perpendicular to the ab plane."]}, "run_times": {"this_property": ["r²SCAN single point with independent-particle optics (6 atoms, 576 k-points, 288-point k-mesh for the optics, 70 bands, k·p interpolation between the k-points): 37 s on 4 vCPUs (Intel Xeon)."]}}